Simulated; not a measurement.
{"formula": "CaBiBS4", "space_group": "C2/m", "property": "refractive index and optical absorption", "method": {"name": "r²SCAN+rVV10 by independent particles, moved to HSE06's gap, without excitons, local fields, phonons or spin–orbit coupling", "program": "dft", "known_error": "In our tests on 54 crystals with direct gaps over 1.2 eV, it missed the refractive index measured below the gap by 3% on average, while Abbe numbers were about a quarter too high, and absorption near the edge was often only half the measured."}, "notes": ["Local fields would lower the index and the absorption most for light polarised perpendicular to its layers. In our tests on four layered semiconductors, that index less the one within the layers was 0.2 to 0.6 too high, so a large birefringence may be half the real one, and a small one many times too small or of the wrong sign. If p, d or f levels of Bi form a band edge, spin–orbit coupling mixes them, which can brighten a weak or forbidden transition, though not one that parity forbids, and can shrink the spread between polarisations.", "The onsets share the error of HSE06's gap. In our tests on 56 compounds of Tl, Pb or Bi, HSE06 without spin–orbit coupling missed the measured gap by 0.5 eV on average, and was usually too wide.", "Coordinates of k are in the reciprocal axes of the conventional cell.", "The remaining notes are on the crystal's structure and ground state.", "With spin–orbit coupling a gap in r²SCAN+rVV10 is usually too narrow, so it needn't be nearer the real one than the gap without."], "caution": "Some of these results are doubtful; see the notes after them.", "values": {"refractive_index_at_long_wavelengths": 2.53, "electronic_permittivity": 6.41, "refractive_index_at_589_nm": 2.73, "refractive_index_at_589_nm_by_polarisation": {"at 41° from a": 2.46, "at 23° from c": 2.71, "along b": 2.99}, "birefringence_at_long_wavelengths": 0.379, "birefringence_at_589_nm": 0.53, "abbe_number": null, "onset_of_direct_absorption_at_1_per_μm_eV": 3.04, "onset_above_band_gap_eV": 0.48, "onset_of_direct_absorption_at_10_per_μm_eV": 3.25, "direct_absorption_at_589_nm_per_μm": 0, "efficiency_of_an_ideal_solar_cell_0.5_μm_thick_by_direct_absorption_percent": 4.0}, "structure": {"cell": {"a": 12.915, "b": 6.147, "c": 8.519, "beta": 107.36}, "sites": [["Ca", "4i", 0.186, 0, 0.1175], ["Bi", "4i", 0.4789, 0, 0.2543], ["B", "4i", 0.1045, 0, 0.6849], ["S", "4i", 0.0121, 0, 0.8088], ["S", "4i", 0.347, 0, 0.9646], ["S", "8j", 0.15, 0.2532, 0.6228]], "relaxed_in": "r²SCAN+rVV10", "starting_structure": "a calculated one from the Open Quantum Materials Database"}, "ground_state": {"method": "r²SCAN+rVV10", "program": "dft", "energy_above_hull_meV_per_atom": 57, "magnetic_order": "none"}, "notes_on_the_results": {"notes": ["Every transition is moved up by 0.50 eV, which makes the least direct gap 2.56 eV, as in HSE06. That is also its band gap.", "The transition across r²SCAN+rVV10's least direct gap, at the zone-boundary point k = (1, 0, 0), is forbidden or nearly so: its Kane energy 2|p|²/m is under 0.01 eV. The first transition at that point whose mean Kane energy is 1 eV or more lies 0.66 eV higher.", "Direct absorption that is under 1 per μm, but can still matter in a thick piece, begins at the least direct gap of 2.56 eV.", "Some polarisation reaches 1 per μm at 3.02 eV, and at 3.30 eV all of them do, a spread of 0.28 eV. The first polarisation lies along b and the last at 7° from a, 90° apart.", "Up to 10 eV, the mean ε₂, smoothed, has a peak of 10 at 5.2 eV.", "The mean index rises by 0.1863 from 656 to 486 nm, for an Abbe number of 9.3, which doesn't count, since the crystal absorbs at or near those wavelengths.", "Sunlight (AM1.5G) offers 5.5 mA/cm² above the band gap of 2.56 eV, of which a film 500 nm thick on a mirror, with no reflection at its front, absorbs 1.9. With only the radiative loss of a perfect absorber with that gap, a film's efficiency would be 4.0%.", "Spin–orbit coupling, which is left out, narrows the least direct gap by 0.09 eV, and may move the onsets by as much.", "The remaining notes are on the crystal's structure and ground state.", "Spin–orbit coupling narrows the gap in r²SCAN+rVV10 little, if at all. In our tests on such compounds of Pb, Bi or Po, that gap was typically 20 to 30% narrower than HSE06's, which may itself be too wide."]}, "run_times": {"this_property": ["HSE06 single point with band energies (14 atoms, 30 k-points, bands at 6 k-points): 26 s on 16 vCPUs (AMD EPYC).", "r²SCAN+rVV10 single point with independent-particle optics, 2 runs (14 atoms, 72 k-points): 35 s (1 k-point for the optics, 34 empty bands) and 8.8 min (71 empty bands) on 4 vCPUs (AMD EPYC).", "Together these used 45 vCPU-minutes."]}}